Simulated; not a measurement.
{"formula": "Y8SiSe4S3", "space_group": "R-3m", "property": "surface energy and work function", "of": {"face": "(0 0 0 1)", "terminations": ["half a plane of Se, with 4 Y at 1.80 Å beneath it as cut", "half a plane of Se, with 4 Y at 1.80 Å beneath it as cut"]}, "method": {"name": "r²SCAN on a slab", "program": "dft", "known_error": "In our r²SCAN tests, work functions were 0.2 eV too low on average and up to 0.7 (37 faces of 16 crystals), and five elements' mean surface energies within 21% of measurement; compounds' are untested."}, "notes": ["The surface stress is rough: in our test on one face of a metal, it went from 0.8 to 1.9 N/m with the mesh and the thickness.", "The cut leaves half of one plane on each side, and a face that ends in a whole plane can have very different values.", "The cut breaks 21.6 Y–Se (2.92 to 2.94 Å) bonds per nm², for the two new faces together.", "The slab's two sides end in the same planes, but their atoms may lie differently, so its energy and stress are their means, and any pair of numbers has one for each.", "The slab is bare and stoichiometric. A learned potential (PET-OMat) chose its cut and starting positions, from which r²SCAN relaxed it, with its middle held. A reconstruction may have been missed, and no other thickness was tried."], "structure": {"cell": {"a": 8.004, "c": 19.969}, "sites": [["Y", "6c", 0, 0, 0.2576], ["Y", "18h", 0.1656, 0.8344, 0.0766], ["Si", "3a", 0, 0, 0], ["Se", "3b", 0, 0, 0.5], ["Se", "9d", 0.5, 0, 0.5], ["S", "9e", 0.5, 0, 0]], "relaxed_in": "r²SCAN", "starting_structure": "a calculated one from the Alexandria database", "slab": {"atoms": 32, "thickness_A": 13.3, "surface_cell": {"a": 8.0, "b": 8.0, "gamma": 120.0}}}, "values": {"mean_surface_energy_J_per_m2": 1.12, "work_function_eV": [4.51, 4.53], "mean_tensile_surface_stress_averaged_over_directions_N_per_m": 0.8, "outer_atoms_move_out_from_slab_middle_A": [{"Se": -0.08}, {"Se": -0.07}]}, "ground_state": {"method": "r²SCAN", "program": "dft", "energy_above_hull_meV_per_atom": 3, "magnetic_order": "none"}, "notes_on_the_results": {"notes": ["Another cut of this face gives 1.3 J/m², as the mean of its two sides."]}, "run_times": {"this_property": ["The learned potential PET-OMat, first guess at the structure, which DFT may not use (16 atoms): 8 s on 4 vCPUs (Intel Xeon).", "The learned potential PET-OMat, screening and relaxations of candidate slabs, 3 runs (at most 112 atoms): from 39 s (1 face) to 2.5 min (13 faces) on 16 vCPUs (AMD EPYC), summing to 4.0 min.", "r²SCAN relaxation in a fixed cell, 6 runs (32 atoms, 25 k-points, cell with vacuum): from 23 s (7 steps) to 1.8 min (5 steps) on 16 vCPUs, summing to 7.6 min.", "r²SCAN single point, 9 runs: from 34 s to 88 s (both of those: 32 atoms, 49 k-points, cell with vacuum) on 16 vCPUs, summing to 7.6 min.", "Together these used 5.2 vCPU-hours.", "These runs were for 6 cuts of its faces together."]}}